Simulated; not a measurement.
{"formula": "AgSnO(AsO4)", "space_group": "C2/c", "property": "Mössbauer parameters", "of": {"nucleus": "119Sn"}, "method": {"name": "r²SCAN", "program": "dft", "known_error": "In our tests its isomer shifts missed 27 measured ones by 0.12 mm/s on average, and its splittings were typically a quarter off, and too large for tin(II)."}, "notes": ["The parameters are for atoms at rest. Velocities are for the γ ray of 23.87 keV. The splitting has the sign of eQVzz, for the excited level's tabulated quadrupole moment Q of −132 mb (Stone, IAEA, INDC(NDS)-0833, 2021).", "The isomer shift is against CaSnO₃ or SnO₂, from the density at the nucleus by a straight line that is fitted to the measured shifts of 27 sites. How well it ranks similar crystals hasn't been tested.", "Spin–orbit coupling is left out, which can move the gradients at and beside Sn. In our tests it moved some heavy elements' by next to nothing, and Bi's in Bi₂Se₃ by over half.", "The remaining notes are on the crystal's structure and ground state.", "r²SCAN puts Cu's and Ag's filled d levels too high, so such a compound's gap is typically 0.8 to 1.5 eV too narrow, and can close."], "values": {"sites": {"Sn": {"isomer_shift_mm_per_s": 0.08, "quadrupole_splitting_mm_per_s": 1.8, "Vzz_1e21_V_per_m2": -21.4, "asymmetry": 0.29, "Vzz_axis": "towards a neighbouring O"}}}, "structure": {"cell": {"a": 6.998, "b": 9.05, "c": 7.32, "beta": 114.95}, "sites": [["Ag", "4e", 0, 0.3321, 0.25], ["Sn", "4a", 0, 0, 0], ["As", "4e", 0, 0.6819, 0.25], ["O", "4e", 0, 0.0788, 0.25], ["O", "8f", 0.1032, 0.2114, 0.6235], ["O", "8f", 0.1838, 0.4315, 0.9159]], "relaxed_in": "r²SCAN", "starting_structure": "a calculated one from the Alexandria database"}, "ground_state": {"method": "r²SCAN", "program": "dft", "energy_above_hull_meV_per_atom": 2, "magnetic_order": "none"}, "notes_on_the_results": {"notes": ["By Löwdin's projections, Sn's valence shell holds 0.81 s and 1.44 p electrons, of which the p orbital along the axis of Vzz holds 0.49 electrons, and the two across it 0.48 each on average. These counts move charge from anions to cations, so they compare only between sites with like neighbours, and to about 0.03 electron. In our tests an imbalance of under 0.2 electron followed the gradient poorly. In a few test crystals an s electron was worth about +3.6 mm/s of shift, and a p electron −0.4."]}, "run_times": {"this_property": ["r²SCAN single point with electric field gradients (16 atoms, 175 k-points): 7 s on 16 vCPUs (AMD EPYC).", "r²SCAN single point (16 atoms, 175 k-points): 9 s on 16 vCPUs (AMD EPYC).", "Together these used 4.3 vCPU-minutes."]}}